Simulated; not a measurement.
{"formula": "V12Ga3Ge", "space_group": "Pmmm", "property": "a calculation that gave no result", "of": {"calculation": "magnetocrystalline anisotropy", "settings": {"functional": "r2SCAN", "self-consistent": false}}, "method": {"name": "magnetocrystalline anisotropy, for the crystal as relaxed in r²SCAN", "program": "dft"}, "notes": ["The remaining notes are on the crystal's structure and ground state.", "r²SCAN can give a metal moments that are too large, or that the real one lacks, and can choose the wrong order."], "structure": {"cell": {"a": 4.753, "b": 4.759, "c": 9.493}, "sites": [["V", "2m", 0, 0.2496, 0], ["V", "2n", 0, 0.2517, 0.5], ["V", "2s", 0.5, 0, 0.1228], ["V", "2s", 0.5, 0, 0.3735], ["V", "4x", 0.2507, 0.5, 0.2518], ["Ga", "1f", 0.5, 0.5, 0], ["Ga", "2q", 0, 0, 0.2506], ["Ge", "1h", 0.5, 0.5, 0.5]], "relaxed_in": "r²SCAN", "starting_structure": "a calculated one from the Alexandria database"}, "ground_state": {"method": "r²SCAN", "program": "dft", "energy_above_hull_meV_per_atom": 37, "magnetic_order": "ferromagnetic"}, "notes_on_the_results": {"notes": ["The anisotropy is not settled, since the spins' response to spin–orbit coupling comes out unstable. An unstable response may be the method's fault, or the calculated collinear order may be no minimum."]}, "run_times": {"this_calculation": ["r²SCAN single point with force-theorem magnetic anisotropy, stopped by an error, 3 runs (16 atoms, 216 k-points, spin-polarised): 78 s to 3.8 min each on 16 vCPUs (AMD EPYC), summing to 6.6 min."]}}